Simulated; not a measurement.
{"formula": "RbYbInSe3", "space_group": "Cmcm", "property": "plasma frequency and Fermi velocity", "method": {"name": "r²SCAN+rVV10", "program": "The DFT code and BoltzTraP2 26.3.1", "known_error": "In our tests on 28 metals, its plasma frequencies missed the measured ones by 13% in the median and were mostly too high, most of all in the magnets Fe and FeSn, at 1.7 and 2.6 times the measured."}, "notes": ["BoltzTraP2 interpolated the bands from 4960 irreducible k-points. The sums over the Fermi surface are at 300 K, without spin–orbit coupling. The plasma frequency is Drude's, unscreened. All electrons are taken to have one mean free path λ, which isn't calculated. Correlations that make electrons heavier are left out.", "r²SCAN+rVV10 puts ytterbium's filled 4f states too high, so the real crystal may be a semiconductor, with no Fermi surface.", "These are the figures of the magnetic order that is given, and can change much with that order.", "The remaining notes are on the crystal's structure and ground state.", "r²SCAN binds trivalent Yb too weakly, by about 0.6 eV for each Yb atom beyond its usual error, and divalent YbCl₂ by 0.4, in our tests against measurement."], "caution": "The crystal's structure or ground state is in some doubt; see the notes after the results.", "structure": {"cell": {"a": 4.312, "b": 15.208, "c": 11.165}, "sites": [["Rb", "4c", 0, 0.2538, 0.25], ["Yb", "4a", 0, 0, 0], ["In", "4c", 0, 0.5369, 0.25], ["Se", "4c", 0, 0.933, 0.25], ["Se", "8f", 0, 0.3735, 0.5566]], "relaxed_in": "r²SCAN+rVV10", "starting_structure": "a calculated one from the Open Quantum Materials Database"}, "values": {"plasma_frequency_eV": 1.19, "rms_fermi_velocity_1e5_m_per_s": 1.6, "resistivity_times_mean_free_path_1e-16_ohm_m2": 106, "lowest_plasma_frequency_eV": 0.37, "highest_plasma_frequency_eV": 1.74, "resistivity_times_mean_free_path_along_best_axis_1e-16_ohm_m2": 47.2, "resistivity_times_mean_free_path_along_worst_axis_1e-16_ohm_m2": null, "spin_polarisation_of_current_percent": 14}, "ground_state": {"method": "r²SCAN+rVV10", "program": "dft", "energy_above_hull_meV_per_atom": 65, "magnetic_order": "ferromagnetic", "kind_of_order_is_decided_in_this_method": false}, "notes_on_the_results": {"notes": ["The plasma frequency is 1.74 eV along a, 1.02 along c and 0.37 along b, with a root mean square of 1.19.", "The resistivity times λ is 47.2 × 10⁻¹⁶ Ω m² along a, 160 along c and 1200 along b, with a harmonic mean of 106. A product of over 999 isn't given as a value, since it is only rough, and the k-mesh's noise can make it far too low.", "The mean plasma frequency is 0.89 eV for the majority spin and 0.78 eV for the minority spin, which add in squares. In these sums the two spins have 0.04 and 0.59 states per eV and atom, with root-mean-square velocities of 4.63 and 1.09 × 10⁵ m/s. With one relaxation time, the current's spin polarisation is 14%, in favour of the majority spin.", "The remaining notes are on the crystal's structure and ground state.", "The magnetic order is undecided, since no order with opposed spins was tried. DFT often gives a metal weak moments that the real one lacks, so this one's may not be real.", "r²SCAN puts ytterbium's filled 4f states too high, which often closes a gap, and then makes its magnetic order unreliable. In that functional the crystal's electrons nearly fill whole bands, so the real one may well be a semiconductor.", "Spin–orbit coupling takes the ground state's density of states at the Fermi level from 0.53 to 1.80 per eV per atom. So large a change may come from a sharp peak, and is then unreliable.", "Its moment on Yb probably comes from its 4f states lying too high, since divalent Yb has none."]}, "run_times": {"this_property": ["r²SCAN+rVV10 single point with band energies, 21 runs (12 atoms, 288 k-points, spin-polarised): from 43 s (bands at 620 k-points) to 2.6 min (bands at 613 k-points) on 16 vCPUs, summing to 34 min.", "BoltzTraP2, band interpolation and Boltzmann transport, 5 runs (12 atoms, 32 bands): from 9 s (64 irreducible k-points) to 31 s (1,840 irreducible k-points) on 4 vCPUs (AMD EPYC), summing to 68 s.", "BoltzTraP2, band interpolation and Boltzmann transport (12 atoms, 32 bands, 4,960 irreducible k-points): 82 s on 32 vCPUs (AMD EPYC).", "Together these used 9.8 vCPU-hours."]}}